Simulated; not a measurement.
{"formula": "CrPd3Cu2", "space_group": "Cmmm", "property": "relaxed structure and formation energy", "method": {"name": "r²SCAN", "program": "dft", "known_error": "On magnetic metals in our tests, it missed measured formation enthalpies by 0.08 eV per atom and volumes by 2% on average. Its competing phases and elements may have used any of our builds. Put on one zero, their energies agreed within 0.13 meV per atom in nine of ten, but about one magnetic run in fifty ended in another state."}, "notes": ["A learned potential took the relaxation's first steps, and DFT finished it. No distortion of lower symmetry was looked for, except any that an order of spins or orbitals brings, so the crystal may be unstable against one.", "The hull is built from a list of measured and predicted phases of these elements, in the same method. Most of those were relaxed by a learned potential and then loosely by DFT, which in a few left the potential's cell as it was.", "In our tests the cohesive energies of 22 transition metals missed by 0.4 eV per atom on average, and a compound carries its elements' errors in proportion.", "The states at the Fermi level are averaged over about 0.1 eV.", "A label such as Pd1 counts that element's sites, in the structure's order.", "The formation energy is relative to antiferromagnetic bcc Cr, fcc Pd (ferromagnetic in r²SCAN, unlike the real metal; the moments lower that metal by about 10 meV per Pd atom) and fcc Cu.", "Our list of phases has no other structure of this formula, so none was compared.", "r²SCAN puts the magnetic metals Cr, Fe and Co too low in energy beside many of their compounds, so one that has been made can seem unstable, most of all where that element is among its competing phases. In our tests, the formation energies of CoSb, Co₂P, Zr₂Co, HfCo₂, FeGe, FeSi and Cr₃Si lay about 0.1 to 0.2 eV per atom above measured ones, but those of Pt's alloys with Cr or Fe (CrPt₃, FePt, FePt₃ and Fe₃Pt) lay about as far below.", "r²SCAN can give a metal moments that are too large, or that the real one lacks, and can choose the wrong order."], "values": {"formation_energy_eV_per_atom": -0.134, "energy_above_hull_meV_per_atom": 1, "cohesive_energy_eV_per_atom": 4.06, "band_gap_eV": 0.0, "states_at_fermi_level_per_eV_per_atom": 0.55, "unenhanced_sommerfeld_coefficient_mJ_per_K2_per_mol_of_atoms": 1.29, "density_g_per_cm3": 10.08, "volume_Å3_per_atom": 13.69, "magnetic_order": "antiferromagnetic", "kind_of_order_is_decided_in_this_method": true, "net_moment_μB_per_formula_unit": 0.0, "dimensions_of_bonding": 3, "is_polar": false, "nearest_neighbours_Å": {"Pd–Cu": 2.61, "Cr–Pd": 2.64}, "neighbours": {"Cr": "8 Pd (2 at 2.64, 4 at 2.66 and 2 at 2.70 Å), 2 Cu at 2.77 Å and 2 Cr at 2.85 Å [cuboctahedron]", "Pd1": "6 Cu (2 at 2.61, 2 at 2.63 and 2 at 2.67 Å), 2 Cr at 2.64 Å and 4 Pd at 2.79 Å [cuboctahedron]", "Pd2": "5 Cu (1 at 2.61, 3 at 2.62 and 1 at 2.65 Å), 3 Cr (2 at 2.66 and 1 at 2.70 Å) and 4 Pd (2 at 2.79 and 2 at 2.82 Å) [cuboctahedron]", "Cu1": "8 Pd (4 at 2.65 and 4 at 2.67 Å) and 4 Cr at 2.77 Å [cuboctahedron]", "Cu2": "8 Pd (4 at 2.61 and 4 at 2.62 Å) and 4 Cu at 2.82 Å [cuboctahedron]", "Cu3": "8 Pd (2 at 2.61, 4 at 2.62 and 2 at 2.63 Å) and 4 Cu (2 at 2.75 and 2 at 2.82 Å) [cuboctahedron]"}, "lowest_mixture_of_other_formulas": [{"formula": "Pd3Cu4", "space_group": "R-3", "share_of_atoms": 0.583, "formation_energy_eV_per_atom": -0.121, "structure_is_from": "Alexandria"}, {"formula": "CrPd2", "space_group": "Immm", "share_of_atoms": 0.25, "formation_energy_eV_per_atom": -0.161, "structure_is_by_analogy": true}, {"formula": "CrPd", "space_group": "P4/mmm", "share_of_atoms": 0.167, "formation_energy_eV_per_atom": -0.149, "structure_is_by_analogy": true}], "energy_above_that_mixture_meV_per_atom": 1}, "structure": {"cell": {"a": 3.952, "b": 11.87, "c": 7.002}, "sites": [["Cr", "4i", 0, 0.1633, 0], ["Pd", "4k", 0, 0, 0.2563], ["Pd", "8n", 0, 0.3345, 0.2535], ["Cu", "2b", 0.5, 0, 0], ["Cu", "2c", 0.5, 0, 0.5], ["Cu", "4j", 0, 0.1691, 0.5]], "relaxed_in": "r²SCAN", "before_relaxation": {"source": "a calculated one from the Alexandria database", "space_group": "Cmmm", "cell": {"a": 4.03, "b": 12.077, "c": 6.964}, "sites": [["Cr", "4i", 0, 0.1592, 0], ["Pd", "4k", 0, 0, 0.2587], ["Pd", "8n", 0, 0.3328, 0.248], ["Cu", "2b", 0.5, 0, 0], ["Cu", "2c", 0.5, 0, 0.5], ["Cu", "4j", 0, 0.1699, 0.5]]}}, "run_times": {"relaxation_and_ground_state": ["The learned potential PET-OMat, first guess at the structure, which DFT may not use (12 atoms): 9 s on 4 vCPUs (AMD EPYC).", "r²SCAN single point, 5 runs (12 atoms, spin-polarised): from 15 s (72 k-points) to 28 s (225 k-points, light settings) on 4 vCPUs (AMD EPYC), summing to 1.8 min.", "r²SCAN single point, 16 runs (spin-polarised): from 8 s (12 atoms, 300 k-points, light settings) to 55 s (24 atoms, 150 k-points, light settings) on 16 vCPUs, summing to 6.8 min.", "r²SCAN relaxation, 3 runs (spin-polarised, 6 steps): from 21 s (12 atoms, 240 k-points) to 51 s (24 atoms, 135 k-points) on 16 vCPUs, summing to 1.8 min.", "r²SCAN single point with band energies (24 atoms, 324 k-points, bands at 126 k-points, spin-polarised): 1.8 min on 16 vCPUs (Intel Xeon).", "Together these used 2.9 vCPU-hours."]}}